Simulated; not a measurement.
{"formula": "C6H20FeN14O8", "space_group": "P-1", "property": "band gap", "method": {"name": "HSE06, without phonons or spin–orbit coupling", "program": "dft", "known_error": "In our tests on 44 magnetic insulators of 3d metals, HSE06 missed the measured gap, mostly an edge of absorption, by 0.7 eV on average, and was usually too wide."}, "notes": ["The least direct gap is taken within one spin.", "Excitations within a partly filled d shell can absorb light far below this gap.", "Coordinates of k are in the reciprocal axes of the conventional cell.", "The remaining notes are on the crystal's structure and ground state.", "r²SCAN+rVV10 can choose the wrong magnetic order, or give one to a crystal that really has none."], "caution": "The crystal's structure or ground state is in some doubt; see the notes after the results.", "structure": {"cell": {"a": 6.359, "b": 7.405, "c": 10.585, "alpha": 104.14, "beta": 94.81, "gamma": 110.7}, "sites": [["Fe", "1a", 0, 0, 0], ["C", "2i", 0.1253, 0.2874, 0.2896], ["C", "2i", 0.2288, 0.5885, 0.2662], ["C", "2i", 0.27, 0.5668, 0.4966], ["O", "2i", 0.1944, 0.0877, 0.6359], ["O", "2i", 0.2113, 0.1761, 0.899], ["O", "2i", 0.2699, 0.9471, 0.094], ["O", "2i", 0.3643, 0.6394, 0.9662], ["N", "2i", 0.0971, 0.2695, 0.1626], ["N", "2i", 0.1625, 0.4599, 0.1477], ["N", "2i", 0.2087, 0.4872, 0.3593], ["N", "2i", 0.2524, 0.4505, 0.5763], ["N", "2i", 0.3301, 0.5831, 0.6974], ["N", "2i", 0.354, 0.7628, 0.5611], ["N", "2i", 0.3899, 0.7669, 0.6888], ["H", "2i", 0.086, 0.1661, 0.3346], ["H", "2i", 0.2129, 0.1434, 0.8032], ["H", "2i", 0.2087, 0.1969, 0.5964], ["H", "2i", 0.2648, 0.0028, 0.5869], ["H", "2i", 0.2635, 0.5355, 1.0006], ["H", "2i", 0.2902, 0.7506, 0.2894], ["H", "2i", 0.3108, 0.839, 0.0411], ["H", "2i", 0.3382, 0.5889, 0.869], ["H", "2i", 0.3713, 0.2496, 0.9476], ["H", "2i", 0.4025, 0.0426, 0.1622]], "relaxed_in": "r²SCAN+rVV10", "starting_structure": "a measured one from the Crystallography Open Database"}, "values": {"band_gap_eV": 3.07, "gap_type": "indirect, but nearly direct", "valence_top_at": "Γ", "conduction_bottom_at": "zone-boundary point k = (0.5, 0, −0.5)", "least_direct_gap_eV": 3.08, "least_direct_gap_at": "zone-boundary point k = (0.5, 0, −0.5)"}, "ground_state": {"method": "r²SCAN+rVV10", "program": "dft", "energy_above_hull_meV_per_atom": 207, "band_gap_eV": 1.25, "magnetic_order": "ferromagnetic", "kind_of_order_is_decided_in_this_method": false}, "notes_on_the_results": {"notes": ["Both edges belong to the minority spin.", "The remaining notes are on the crystal's structure and ground state.", "Its volume ends 6% smaller than in the measured structure from which it began. The calculation leaves out thermal and zero-point expansion.", "The magnetic order is undecided, since the lowest states are too close to rank with confidence."]}, "run_times": {"this_property": ["HSE06 single point with band energies (49 atoms, 18 k-points, bands at 6 k-points, spin-polarised): 79 s on 16 vCPUs (AMD EPYC)."]}}